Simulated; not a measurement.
{"formula": "AgPS", "space_group": "Pnma", "property": "shifts of the vibrations at Γ with pressure", "method": {"name": "harmonic modes at Γ, from force constants by perturbation theory in r²SCAN, in cells with 1% less and more volume, with the shape and atoms relaxed", "program": "The DFT code, with our own scripts for the modes and their slopes", "known_error": "In our tests on 14 insulators without moments, half of 62 measured slopes, all under 10 cm⁻¹ per GPa, were met within 0.4, and nine in ten within 1.1."}, "notes": ["A Grüneisen parameter is −d ln ν/d ln V, and a slope is that times the frequency over the bulk modulus, both at zero pressure and 0 K.", "Under 50 cm⁻¹ neither a Grüneisen parameter nor a slope counts as a value, since a small error in the forces can change them much.", "In our tests, two codes' Grüneisen parameters differed by up to 0.15 for lines above 170 cm⁻¹, and mostly by up to 0.4 for those from 90 to 150, and none under 90 was compared. For a line near 90 cm⁻¹ that pressure softens fast, they were −5.9 and −4.4.", "Polar modes are taken at their transverse frequencies.", "Wavevectors q are in the reciprocal axes of the conventional cell.", "The remaining notes are on the crystal's structure and ground state.", "r²SCAN puts Cu's and Ag's filled d levels too high, so such a compound's gap is typically 0.6 to 1.1 eV too narrow, and can close."], "caution": "Some of these results are doubtful; see the notes after them.", "values": {"highest_mode_slope_cm-1_per_GPa": 5.9, "highest_mode_gruneisen_parameter": 0.67, "least_gruneisen_parameter_of_modes_from_50_cm-1": -3.7, "modes": [{"frequency_cm-1": 16, "symmetry": "Au", "allowed_in": "neither Raman nor infrared", "gruneisen_parameter": null, "slope_cm-1_per_GPa": null, "kinetic_energy_and_motion": "Ag 76%, S 15%"}, {"frequency_cm-1": 33, "symmetry": "B1g", "allowed_in": "Raman", "gruneisen_parameter": null, "slope_cm-1_per_GPa": null, "kinetic_energy_and_motion": "Ag 91%"}, {"frequency_cm-1": 40, "symmetry": "B3g", "allowed_in": "Raman", "gruneisen_parameter": null, "slope_cm-1_per_GPa": null, "kinetic_energy_and_motion": "Ag 91%"}, {"frequency_cm-1": 48, "symmetry": "Ag", "allowed_in": "Raman", "gruneisen_parameter": null, "slope_cm-1_per_GPa": null, "kinetic_energy_and_motion": "Ag 89%"}, {"frequency_cm-1": 51, "symmetry": "B3u", "allowed_in": "infrared", "gruneisen_parameter": 0.0, "slope_cm-1_per_GPa": 0.0, "kinetic_energy_and_motion": "Ag 60%, P 24%, S 16%"}, {"frequency_cm-1": 61, "symmetry": "Au", "allowed_in": "neither Raman nor infrared", "gruneisen_parameter": -3.7, "slope_cm-1_per_GPa": -3.9, "kinetic_energy_and_motion": "P 90%"}, {"frequency_cm-1": 71, "symmetry": "B1u", "allowed_in": "infrared", "gruneisen_parameter": 2.1, "slope_cm-1_per_GPa": 2.6, "kinetic_energy_and_motion": "Ag 91%"}, {"frequency_cm-1": 74, "symmetry": "B2u", "allowed_in": "infrared", "gruneisen_parameter": -2.0, "slope_cm-1_per_GPa": -2.5, "kinetic_energy_and_motion": "P 79%, Ag 21%"}, {"frequency_cm-1": 89, "symmetry": "B2g", "allowed_in": "Raman", "gruneisen_parameter": 1.9, "slope_cm-1_per_GPa": 2.9, "kinetic_energy_and_motion": "Ag 99%"}, {"frequency_cm-1": 105, "symmetry": "B2g", "allowed_in": "Raman", "gruneisen_parameter": 1.8, "slope_cm-1_per_GPa": 3.1, "kinetic_energy_and_motion": "Ag 95%"}, {"frequency_cm-1": 105, "symmetry": "Ag", "allowed_in": "Raman", "gruneisen_parameter": 1.8, "slope_cm-1_per_GPa": 3.2, "kinetic_energy_and_motion": "Ag 94%"}, {"frequency_cm-1": 116, "symmetry": "B2u", "allowed_in": "infrared", "gruneisen_parameter": -0.3, "slope_cm-1_per_GPa": -0.6, "kinetic_energy_and_motion": "S 81%, Ag 16%"}, {"frequency_cm-1": 123, "symmetry": "B3u", "allowed_in": "infrared", "gruneisen_parameter": 2.1, "slope_cm-1_per_GPa": 4.3, "kinetic_energy_and_motion": "Ag 50%, S 27%, P 23%"}, {"frequency_cm-1": 130, "symmetry": "Au", "allowed_in": "neither Raman nor infrared", "gruneisen_parameter": 0.5, "slope_cm-1_per_GPa": 1.0, "kinetic_energy_and_motion": "S 85%"}, {"frequency_cm-1": 136, "symmetry": "B1u", "allowed_in": "infrared", "gruneisen_parameter": 1.6, "slope_cm-1_per_GPa": 3.7, "kinetic_energy_and_motion": "S 41%, P 39%, Ag 20%"}, {"frequency_cm-1": 141, "symmetry": "B3g", "allowed_in": "Raman", "gruneisen_parameter": 1.0, "slope_cm-1_per_GPa": 2.4, "kinetic_energy_and_motion": "S 87%"}, {"frequency_cm-1": 154, "symmetry": "B1g", "allowed_in": "Raman", "gruneisen_parameter": 1.2, "slope_cm-1_per_GPa": 3.2, "kinetic_energy_and_motion": "S 88%"}, {"frequency_cm-1": 213, "symmetry": "B2g", "allowed_in": "Raman", "gruneisen_parameter": 1.8, "slope_cm-1_per_GPa": 6.5, "kinetic_energy_and_motion": "S 77%, P 22%"}, {"frequency_cm-1": 213, "symmetry": "Ag", "allowed_in": "Raman", "gruneisen_parameter": 1.96, "slope_cm-1_per_GPa": 7.1, "kinetic_energy_and_motion": "S 67%, P 22%"}, {"frequency_cm-1": 223, "symmetry": "B1u", "allowed_in": "infrared", "gruneisen_parameter": 2.34, "slope_cm-1_per_GPa": 8.8, "kinetic_energy_and_motion": "S 42%, P 37%, Ag 21%"}, {"frequency_cm-1": 229, "symmetry": "B3u", "allowed_in": "infrared", "gruneisen_parameter": 2.45, "slope_cm-1_per_GPa": 9.5, "kinetic_energy_and_motion": "S 41%, P 34%, Ag 26%"}, {"frequency_cm-1": 261, "symmetry": "Ag", "allowed_in": "Raman", "gruneisen_parameter": 0.86, "slope_cm-1_per_GPa": 3.8, "kinetic_energy_and_motion": "S 77%, P 18%"}, {"frequency_cm-1": 263, "symmetry": "B1u", "allowed_in": "infrared", "gruneisen_parameter": 1.1, "slope_cm-1_per_GPa": 4.9, "kinetic_energy_and_motion": "P 48%, S 48%"}, {"frequency_cm-1": 268, "symmetry": "B3u", "allowed_in": "infrared", "gruneisen_parameter": 1.21, "slope_cm-1_per_GPa": 5.5, "kinetic_energy_and_motion": "S 51%, P 48%"}, {"frequency_cm-1": 277, "symmetry": "B2g", "allowed_in": "Raman", "gruneisen_parameter": 0.95, "slope_cm-1_per_GPa": 4.5, "kinetic_energy_and_motion": "S 77%, P 19%"}, {"frequency_cm-1": 379, "symmetry": "B3g", "allowed_in": "Raman", "gruneisen_parameter": 1.64, "slope_cm-1_per_GPa": 10.5, "kinetic_energy_and_motion": "P 96%"}, {"frequency_cm-1": 383, "symmetry": "B1g", "allowed_in": "Raman", "gruneisen_parameter": 1.63, "slope_cm-1_per_GPa": 10.6, "kinetic_energy_and_motion": "P 97%"}, {"frequency_cm-1": 462, "symmetry": "B2g", "allowed_in": "Raman", "gruneisen_parameter": 0.88, "slope_cm-1_per_GPa": 6.9, "kinetic_energy_and_motion": "P 91%"}, {"frequency_cm-1": 466, "symmetry": "Ag", "allowed_in": "Raman", "gruneisen_parameter": 0.96, "slope_cm-1_per_GPa": 7.6, "kinetic_energy_and_motion": "P 94%"}, {"frequency_cm-1": 497, "symmetry": "B3u", "allowed_in": "infrared", "gruneisen_parameter": 0.68, "slope_cm-1_per_GPa": 5.8, "kinetic_energy_and_motion": "P 53%, S 47%; stretches P–S"}, {"frequency_cm-1": 499, "symmetry": "B2g", "allowed_in": "Raman", "gruneisen_parameter": 0.65, "slope_cm-1_per_GPa": 5.5, "kinetic_energy_and_motion": "P 66%, S 34%; stretches P–S"}, {"frequency_cm-1": 512, "symmetry": "Ag", "allowed_in": "Raman", "gruneisen_parameter": 0.62, "slope_cm-1_per_GPa": 5.4, "kinetic_energy_and_motion": "P 60%, S 40%; stretches P–S"}, {"frequency_cm-1": 520, "symmetry": "B1u", "allowed_in": "infrared", "gruneisen_parameter": 0.67, "slope_cm-1_per_GPa": 5.9, "kinetic_energy_and_motion": "P 50%, S 50%; stretches P–S"}], "bulk_modulus_GPa": 59, "percent_change_of_axes_for_1_percent_of_volume": {"a": 0.22, "b": 0.48, "c": 0.29}}, "structure": {"cell": {"a": 11.992, "b": 3.541, "c": 5.878}, "sites": [["Ag", "4c", 0.1468, 0.25, 0.0913], ["P", "4c", 0.0013, 0.25, 0.3739], ["S", "4c", 0.3428, 0.25, 0.2666]], "relaxed_in": "r²SCAN", "starting_structure": "a calculated one from the Alexandria database"}, "ground_state": {"method": "r²SCAN", "program": "dft", "energy_above_hull_meV_per_atom": 35, "magnetic_order": "none"}, "notes_on_the_results": {"notes": ["The lowest frequency is too near zero to tell whether the crystal would distort, since for such a vibration a real one under 20 cm⁻¹ can't be told from an imaginary one.", "Its harmonic spectrum, by frozen waves, has a mode of 29i cm⁻¹ at q = (1/2, 0, 1/2), so the crystal may distort at 0 K, and all of this is for the undistorted structure."]}, "run_times": {"this_property": ["r²SCAN relaxation in a fixed cell, 8 runs (12 atoms, 160 k-points): from 5 s (1 step) to 16 s (6 steps) on 16 vCPUs (AMD EPYC), summing to 84 s.", "r²SCAN DFPT Γ-point phonons with their ground state, 4 runs (12 atoms): from 48 s (160 k-points) to 2.1 min (624 k-points) on 16 vCPUs (AMD EPYC), summing to 6.8 min.", "Together these used 2.2 vCPU-hours."]}}